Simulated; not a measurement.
{"formula": "C6H17Ag2N3O5S2", "space_group": "P2_1", "property": "Bader charges", "method": {"name": "r²SCAN+rVV10, with Bader's analysis of the density", "program": "our DFT code", "known_error": "In our tests on over 100 crystals, our DFT code's and VASP's mean charges of an element differed by 0.01 e in the median, and by about 0.3 e at most, in perchlorates, where our DFT code's match a calculation with all the electrons."}, "notes": ["Sites are numbered by element in the order of the structure's list, and are given only where an element's atoms differ by 0.05 e or more.", "A Bader charge is not an oxidation state: in a salt it's usually smaller, and in an alloy it also counts how the atoms share the space.", "Our own script averages the atoms' charges, and gives any maximum of the density on a bond between two like atoms of a non-metal or metalloid to those atoms.", "The remaining notes are on the crystal's structure and ground state.", "r²SCAN+rVV10 puts Cu's and Ag's filled d levels too high, so such a compound's gap is typically 0.6 to 1.1 eV too narrow, and can close."], "values": {"mean_charges_e": {"Ag": 0.39, "C": 0.67, "O": -1.28, "N": -1.17, "H": 0.35, "S": -0.42}, "charges_of_unlike_sites_e": {"Ag1": 0.36, "Ag2": 0.43, "C1": 0.3, "C2": -0.08, "C3": 1.77, "C4": 1.71, "C5": 0.38, "C6": -0.08, "N1": -1.17, "N2": -1.13, "N3": -1.22, "H1": 0.65, "H2": 0.48, "H3": 0.07, "H4": 0.52, "H5": 0.52, "H6": 0.63, "H7": 0.08, "H8": 0.41, "H9": 0.41, "H10": 0.06, "H11": 0.49, "H12": 0.03, "H13": 0.51, "H14": 0.51, "H15": 0.07, "H16": 0.53, "H17": 0.03}, "mean_basin_volumes_Å3": {"Ag": 21.3, "C": 6.8, "O": 17.9, "N": 13.9, "H": 3.8, "S": 23.2}}, "structure": {"cell": {"a": 9.131, "b": 4.695, "c": 16.043, "beta": 105.31}, "sites": [["Ag", "2a", 0.0942, -0.0038, 0.022], ["Ag", "2a", 0.3829, 0.6706, 0.0074], ["C", "2a", 0.1092, 0.4785, 0.2825], ["C", "2a", 0.1472, 0.5664, 0.1991], ["C", "2a", 0.2507, 0.3535, 0.3463], ["C", "2a", 0.2809, 0.7851, 0.7088], ["C", "2a", 0.3626, 0.8266, 0.805], ["C", "2a", 0.4852, 0.1711, 0.1803], ["O", "2a", 0.0519, 0.0366, 0.5376], ["O", "2a", 0.183, 0.594, 0.6889], ["O", "2a", 0.2838, 0.1025, 0.3296], ["O", "2a", 0.3213, 0.5052, 0.4074], ["O", "2a", 0.324, 0.9386, 0.6543], ["N", "2a", 0.0562, 0.7243, 0.3243], ["N", "2a", 0.2716, 0.7229, 0.8607], ["N", "2a", 0.4288, 0.4341, 0.5836], ["H", "2a", 0.0081, 0.8543, 0.5126], ["H", "2a", 0.0397, 0.3192, 0.7136], ["H", "2a", 0.0193, 0.3184, 0.2689], ["H", "2a", 0.0302, 0.6613, 0.381], ["H", "2a", 0.1429, 0.8755, 0.3373], ["H", "2a", 0.1543, -0.0086, 0.574], ["H", "2a", 0.1793, 0.3768, 0.1689], ["H", "2a", 0.1859, 0.8636, 0.8598], ["H", "2a", 0.2198, 0.5373, 0.8364], ["H", "2a", 0.2415, 0.7175, 0.2132], ["H", "2a", 0.3712, 0.6087, 0.5973], ["H", "2a", 0.385, 0.0537, 0.818], ["H", "2a", 0.3983, 0.2563, 0.6125], ["H", "2a", 0.4018, 0.4126, 0.5171], ["H", "2a", 0.4213, 0.265, 0.2219], ["H", "2a", 0.4556, 0.9751, 0.3906], ["H", "2a", 0.4949, 0.4471, 0.8015], ["S", "2a", 0.016, 0.2367, 0.8764], ["S", "2a", 0.3704, 0.1827, 0.0679]], "relaxed_in": "r²SCAN+rVV10", "starting_structure": "a measured one from the Crystallography Open Database"}, "ground_state": {"method": "r²SCAN+rVV10", "program": "our DFT code", "energy_above_hull_meV_per_atom": 98, "magnetic_order": "none"}, "run_times": {"this_property": ["Our DFT code, r²SCAN+rVV10 single point with Bader charges (70 atoms, 60 k-points): 56 s on 16 vCPUs (AMD EPYC)."]}}